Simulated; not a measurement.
{"formula": "Ta3SBr7", "space_group": "Cm", "property": "relaxed structure and formation energy", "method": {"name": "r²SCAN+rVV10", "program": "dft", "known_error": "On layered crystals in our tests, it missed measured formation enthalpies by 0.08 eV per atom and volumes by 1.9% on average. Its competing phases and elements may have used any of our builds. Put on one zero, their energies agreed within 0.13 meV per atom in nine of ten, but about one magnetic run in fifty ended in another state."}, "notes": ["A learned potential took the relaxation's first steps, and DFT finished it. No distortion of lower symmetry was looked for, except any that an order of spins or orbitals brings, so the crystal may be unstable against one.", "The values with spin–orbit coupling rest on a further run, with no atom moved. All the others leave it out.", "The hull is built from a list of measured and predicted phases of these elements, in the same method. Most of those were relaxed by a learned potential and then loosely by DFT, which in a few left the potential's cell as it was.", "In our tests the cohesive energies of 22 transition metals missed by 0.4 eV per atom on average, and a compound carries its elements' errors in proportion.", "A label such as Ta1 counts that element's sites, in the structure's order.", "The formation energy is relative to bcc Ta, orthorhombic S₈ and solid Br₂."], "caution": "Some of these results are doubtful; see the notes after them.", "values": {"formation_energy_eV_per_atom": -1.094, "energy_above_hull_meV_per_atom": 0, "cohesive_energy_eV_per_atom": 4.59, "band_gap_eV": 1.0, "gap_is_direct": false, "least_direct_gap_eV": 1.01, "density_g_per_cm3": 6.85, "volume_Å3_per_atom": 24.98, "magnetic_order": "none", "formation_energy_with_spin_orbit_eV_per_atom": -1.088, "band_gap_with_spin_orbit_eV": 1.0, "least_direct_gap_with_spin_orbit_eV": 1.01, "dimensions_of_bonding": 2, "is_polar": true, "nearest_neighbours_Å": {"Ta–S": 2.39, "Ta–Br": 2.54}, "neighbours": {"Ta1 and Ta2": "1 S at 2.39 to 2.40 Å, 5 Br at 2.54 to 2.81 Å and 2 Ta at 2.84 Å [TaSBr₅ octahedron, uneven bonds, angles 79 to 109°]", "S": "3 Ta (2 at 2.39 and 1 at 2.40 Å)", "Br1 and Br4": "2 Ta at 2.54 to 2.55 Å (68° apart)", "Br2 and Br5": "2 Ta at 2.69 Å (104° apart)", "Br3": "3 Ta at 2.81 Å"}, "lowest_mixture_of_other_formulas": [{"formula": "Ta2Br5", "space_group": "Ia-3d", "share_of_atoms": 0.636, "formation_energy_eV_per_atom": -1.029, "structure_is_from": "the Materials Project"}, {"formula": "TaBr5", "space_group": "Pnma", "share_of_atoms": 0.218, "formation_energy_eV_per_atom": -1.05, "structure_is_from": "the Materials Project"}, {"formula": "Ta3S5", "space_group": "P1", "share_of_atoms": 0.145, "formation_energy_eV_per_atom": -1.266, "structure_is_by_analogy": true}], "energy_above_that_mixture_meV_per_atom": -26}, "structure": {"cell": {"a": 12.271, "b": 7.081, "c": 8.775, "beta": 133.88}, "sites": [["Ta", "2a", 0, 0, 0], ["Ta", "4b", 0.2015, 0.2007, 0.0014], ["S", "2a", -0.0016, 0, 0.7253], ["Br", "2a", 0.4367, 0, 0.2709], ["Br", "2a", 0.5209, 0, 0.7766], ["Br", "2a", 0.91, 0, 0.2203], ["Br", "4b", 0.1819, 0.2534, 0.2686], ["Br", "4b", 0.2736, 0.2463, 0.7758]], "relaxed_in": "r²SCAN+rVV10", "before_relaxation": {"source": "a calculated one from the Materials Project", "space_group": "Cm", "cell": {"a": 12.344, "b": 7.125, "c": 8.972, "beta": 132.89}, "sites": [["Ta", "2a", 0, 0, 0], ["Ta", "4b", 0.2004, 0.2, 0.0007], ["S", "2a", 0.0029, 0, 0.7356], ["Br", "2a", 0.4302, 0, 0.2607], ["Br", "2a", 0.525, 0, 0.7845], ["Br", "2a", 0.905, 0, 0.212], ["Br", "4b", 0.1773, 0.2522, 0.2594], ["Br", "4b", 0.2772, 0.2474, 0.7839]]}}, "notes_on_the_results": {"notes": ["Through its 1 S and 5 Br, each Ta shares edges with 4 Ta.", "The strongest bonds, judged by their lengths, form layers, and the shortest contact between those is S–Br at 3.55 Å.", "Another structure of this formula, one built by analogy with a form of Nb₃SBr₇, in space group P3m1, is level with the crystal, and has nearly the same volume.", "The relaxed crystal is itself among the listed phases, one from the Materials Project, and the Materials Project or the COD lists a sample in its space group.", "No lower state came from starting with parallel or opposed spins.", "The band gap is indirect, from a point near k = (0.46, 0.59, −0.35) to the zone-boundary point k = (1, 0, −0.5). The least direct gap lies at the zone-boundary point k = (1, 0, −0.5). Here k is in the reciprocal axes of the conventional cell.", "At its size, the gap in r²SCAN+rVV10 is typically 20 to 40% too narrow, by our tests, and can be under half the real one."]}, "run_times": {"relaxation_and_ground_state": ["r²SCAN+rVV10 single point, 4 runs (11 atoms): from 4 s (3×3×3 k-mesh) to 50 s (32 k-points, spin-polarised) on 4 vCPUs, summing to 71 s.", "r²SCAN+rVV10 relaxation (11 atoms, 4×4×4 k-mesh, 8 steps): 27 s on 4 vCPUs (AMD EPYC 9R45).", "r²SCAN+rVV10 relaxation (11 atoms, 162 k-points, 2 steps): 7 s on 16 vCPUs (AMD EPYC).", "r²SCAN+rVV10 single point with band energies, 2 runs (11 atoms, 32 k-points): 9 s (bands at 31 k-points) and 11 s (bands at 77 k-points) on 4 vCPUs.", "r²SCAN+rVV10 single point with band energies (11 atoms, 32 k-points, bands at 15 k-points): 4 s on 16 vCPUs (AMD EPYC).", "r²SCAN+rVV10+SOC single point with band energies (11 atoms, 3×3×3 k-mesh, bands at 11 k-points): 8 s on 16 vCPUs (AMD EPYC).", "Together these used 13 vCPU-minutes."]}}